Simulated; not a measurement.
{"formula": "La2Fe2Ge2C", "space_group": "C2/m", "property": "electric field gradients and quadrupole couplings", "method": {"name": "r²SCAN", "program": "dft", "known_error": "In our tests on 74 crystals, none a known magnet or with a U, 83 quadrupole couplings lay typically 10% from the measured ones, but small ones can be far off, and in four salts with nearly degenerate d orbitals Fe's Mössbauer splittings were mostly 1.6 to 3 times too large."}, "notes": ["The gradients are for atoms at rest. Vzz is the tensor's principal value of largest size. A coupling is the size of eQVzz/h, for the isotope's tabulated quadrupole moment Q (Stone, IAEA, INDC(NDS)-0833, 2021).", "The gradients are those of the magnetic state, whose order, uneven filling of the orbitals or slight distortion can give a site a gradient or an asymmetry that the structure's symmetry forbids. Where it makes a site's atoms differ, the largest is given. An NQR line leaves out the hyperfine field of that order, which would split it.", "The remaining notes are on the crystal's structure and ground state.", "r²SCAN puts the magnetic metals Cr, Fe and Co too low in energy beside many of their compounds, so one that has been made can seem unstable, most of all where that element is among its competing phases.", "r²SCAN can give a metal moments that are too large, or that the real one lacks, and can choose the wrong order."], "caution": "Some of these results are doubtful; see the notes after them.", "values": {"sites": {"La": {"Vzz_1e21_V_per_m2": -4.48, "asymmetry": 0.72, "Vzz_axis": "at 33° to its shortest bond (to C)", "isotope": "139La", "quadrupole_coupling_size_MHz": 22.3, "highest_NQR_line_MHz": 4.52}, "Fe": {"Vzz_1e21_V_per_m2": -4.4, "asymmetry": 0.51}, "Ge": {"Vzz_1e21_V_per_m2": 10.9, "asymmetry": 0.57, "isotope": "73Ge", "quadrupole_coupling_size_MHz": 51.5, "highest_NQR_line_MHz": 8.35}, "C": {"Vzz_1e21_V_per_m2": -2.41, "asymmetry": 0.22}}}, "structure": {"cell": {"a": 11.406, "b": 4.158, "c": 7.27, "beta": 129.23}, "sites": [["La", "4i", 0.4445, 0, 0.7059], ["Fe", "4i", 0.1886, 0, 0.087], ["Ge", "4i", 0.1782, 0, 0.737], ["C", "2a", 0, 0, 0]], "relaxed_in": "r²SCAN", "starting_structure": "a calculated one from the Alexandria database"}, "ground_state": {"method": "r²SCAN", "program": "dft", "energy_above_hull_meV_per_atom": 7, "magnetic_order": "antiferromagnetic"}, "notes_on_the_results": {"notes": ["At Fe, Ge and C, a coarser mesh of k-points may change the gradient by up to a quarter, or by 0.04 × 10²¹ V/m² where it is small.", "The remaining notes are on the crystal's structure and ground state.", "In its magnetic order, a distortion strains the crystal by up to 0.5% and shifts atoms by up to 0.03 Å, which is averaged out in the structure that is given."]}, "run_times": {"this_property": ["r²SCAN single point with electric field gradients, 2 runs (14 atoms, spin-polarised): 70 s (320 k-points) and 2.8 min (847 k-points) on 16 vCPUs (AMD EPYC)."]}}